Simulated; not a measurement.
{"formula": "CaNi2(VO)2(PO4)4", "space_group": "Pmc2_1", "property": "refractive index and optical absorption", "method": {"name": "r²SCAN+U by independent particles, moved to HSE06's gap, without excitons, local fields, phonons or spin–orbit coupling", "program": "dft", "known_error": "We have no test on magnets, and in our tests on 54 other crystals with direct gaps over 1.2 eV, it missed the refractive index measured below the gap by 3% on average."}, "notes": ["In a magnet one shift for all transitions is crude, and those within an ion's own shell, which colour many such crystals, are missing.", "The onsets share the error of HSE06's gap. In our tests on 44 magnetic insulators of 3d metals, HSE06 missed the measured gap, mostly an edge of absorption, by 0.7 eV on average, and was usually too wide.", "Coordinates of k are in the reciprocal axes of the conventional cell.", "The remaining notes are on the crystal's structure and ground state.", "In our tests on oxides of divalent Mn or Ni, the gap in r²SCAN with a U was mostly too narrow, by up to 1.8 eV.", "r²SCAN+U can choose the wrong magnetic order, or give one to a crystal that really has none."], "caution": "The crystal's structure or ground state is in some doubt; see the notes after the results.", "values": {"refractive_index_at_long_wavelengths": 1.95, "electronic_permittivity": 3.81, "refractive_index_at_589_nm": 2.09, "refractive_index_at_589_nm_by_polarisation": {"along a": 1.97, "along b": 2.04, "along c": 2.25}, "birefringence_at_long_wavelengths": 0.165, "birefringence_at_589_nm": 0.282, "abbe_number": null, "onset_of_direct_absorption_at_1_per_μm_eV": 2.33, "onset_above_band_gap_eV": 0.01, "onset_of_direct_absorption_at_10_per_μm_eV": 2.75, "direct_absorption_at_589_nm_per_μm": 0, "efficiency_of_an_ideal_solar_cell_0.5_μm_thick_by_direct_absorption_percent": 12.8}, "structure": {"cell": {"a": 6.307, "b": 7.772, "c": 13.703}, "sites": [["Ca", "2a", 0, 0.0893, 0.0037], ["Ni", "4c", 0.2532, 0.2577, 0.2197], ["V", "2a", 0, 0.4089, 0.6015], ["V", "2b", 0.5, 0.0895, 0.8324], ["P", "2a", 0, 0.0912, 0.7718], ["P", "2a", 0, 0.3299, 0.4122], ["P", "2b", 0.5, 0.1783, 0.0163], ["P", "2b", 0.5, 0.4, 0.661], ["O", "2a", 0, 0.077, 0.2133], ["O", "2a", 0, 0.2001, 0.4993], ["O", "2a", 0, 0.245, 0.7045], ["O", "2a", 0, 0.4104, 0.1662], ["O", "2a", 0, 0.4988, 0.9792], ["O", "2b", 0.5, 0.0004, 0.4587], ["O", "2b", 0.5, 0.0899, 0.2668], ["O", "2b", 0.5, 0.2481, 0.7344], ["O", "2b", 0.5, 0.2976, 0.9282], ["O", "2b", 0.5, 0.4257, 0.2117], ["O", "4c", 0.1894, 0.0983, 0.8435], ["O", "4c", 0.2014, 0.3229, 0.3541], ["O", "4c", 0.3002, 0.186, 0.0786], ["O", "4c", 0.3005, 0.3823, 0.5985]], "relaxed_in": "r²SCAN+U (U = 2.4 eV on Ni and 1 eV on V)", "starting_structure": "a calculated one from the Materials Project"}, "ground_state": {"method": "r²SCAN+U", "program": "dft", "energy_above_hull_meV_per_atom": 46, "magnetic_order": "ferromagnetic", "kind_of_order_is_decided_in_this_method": false}, "notes_on_the_results": {"notes": ["Every transition is moved up by 1.08 eV, which makes the least direct gap 2.33 eV, as in HSE06. That is also its band gap, to within 0.02 eV.", "The transition across r²SCAN+U's least direct gap, at the zone-boundary point k = (0, 0.5, 0), is forbidden or nearly so: its Kane energy 2|p|²/m is under 0.01 eV. The first transition at that point whose mean Kane energy is 1 eV or more lies 1.94 eV higher.", "Some polarisation reaches 1 per μm at 2.33 eV, and at 2.81 eV all of them do, a spread of 0.49 eV. By axis, it is first reached at 2.81 eV along a, 2.71 eV along b and 2.33 eV along c. In between, the strongest absorption falls back to 0.74 per μm, at 2.56 eV.", "Up to 9 eV, the mean ε₂, smoothed by 0.1 eV, has peaks of 3.4 at 4.3 eV and 2.7 at 6.8 eV.", "The mean index rises by 0.1590 from 656 to 486 nm, for an Abbe number of 6.9, which doesn't count, since the crystal absorbs at or near those wavelengths.", "Sunlight (AM1.5G) offers 8.6 mA/cm² above the band gap of 2.32 eV, of which a film 500 nm thick on a mirror, with no reflection at its front, absorbs 6.9. With only the radiative loss of a perfect absorber with that gap, a film's efficiency would be 12.8%.", "The remaining notes are on the crystal's structure and ground state.", "The magnetic order is undecided, since the lowest states are too close to rank with confidence.", "The gap depends on the order: in r²SCAN+U and on the same k-points, another state, with opposed spins and no net moment, has a gap that is 0.05 eV wider."]}, "run_times": {"this_property": ["HSE06 single point with band energies (54 atoms, 18 k-points, bands at 6 k-points, spin-polarised): 2.4 min on 32 vCPUs (AMD EPYC).", "r²SCAN+U single point with independent-particle optics (54 atoms, 64 k-points, 403 bands, k·p interpolation between the k-points, spin-polarised): 5.8 min on 16 vCPUs (AMD EPYC).", "r²SCAN+U single point with independent-particle optics (54 atoms, 64 k-points, 1 k-point for the optics, 117 empty bands, spin-polarised): 7.3 min on 16 vCPUs (AMD EPYC).", "Together these used 4.8 vCPU-hours."]}}